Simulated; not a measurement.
{"formula": "CdZnSe2", "space_group": "I-42d", "property": "surface energy and band edges", "of": {"face": "(1 0 1)", "termination": "half a plane of Se, with Zn at 0.66 Å beneath it as cut"}, "method": {"name": "r²SCAN+rVV10 on a slab, with HSE06 for the band edges that are marked so", "program": "dft", "known_error": "In our tests on ten faces, ionisation energies were on average 0.4 eV off in HSE06 and 0.8 in r²SCAN, and up to 1.1 and 1.7 too low (MgO), and seven faces' affinities 0.3 and 0.4 eV off on average, and up to 0.9 and 1.2; the surface energy is untested."}, "notes": ["The band edges are the crystal's own, and leave out the face's states in the gap.", "The cut leaves half of one plane on each side, and a face that ends in a whole plane can have very different values.", "The cut breaks 7.8 Zn–Se (2.45 Å) and 2.6 Cd–Se (2.64 Å) bonds per nm², for the two new faces together.", "The slab is bare and stoichiometric. A learned potential (PET-OMat) chose its cut and starting positions, from which r²SCAN+rVV10 relaxed it, with its middle held. A reconstruction may have been missed.", "The remaining notes are on the crystal's structure and ground state.", "The gap in r²SCAN+rVV10 is typically 20 to 30% too narrow, by our tests."], "caution": "Some of these results are doubtful; see the notes after them.", "structure": {"cell": {"a": 5.895, "c": 11.604}, "sites": [["Cd", "4a", 0, 0, 0], ["Zn", "4b", 0, 0, 0.5], ["Se", "8d", 0.278, 0.25, 0.125]], "relaxed_in": "r²SCAN+rVV10", "starting_structure": "a calculated one from the Alexandria database", "slab": {"atoms": 64, "thickness_A": 21.0, "surface_cell": {"a": 5.9, "b": 13.02, "gamma": 90.0}}}, "values": {"surface_energy_J_per_m2": 0.8, "ionisation_energy_eV": 6.48, "electron_affinity_eV": 5.12, "ionisation_energy_hse06_eV": 6.82, "electron_affinity_hse06_eV": 4.92, "gap_at_face_eV": 0.55, "filled_surface_states_above_valence_top_eV": 0.8, "tensile_surface_stress_averaged_over_directions_N_per_m": 0.2, "outer_atoms_move_out_from_slab_middle_A": {"Se": 0.17}}, "ground_state": {"method": "r²SCAN+rVV10", "program": "dft", "energy_above_hull_meV_per_atom": 4, "magnetic_order": "none"}, "notes_on_the_results": {"notes": ["Relaxing moves Zn atoms by up to 1.1 Å, so the values are of a face that has rearranged, and may no longer end as it was cut."]}, "run_times": {"this_property": ["The learned potential PET-OMat, first guess at the structure, which DFT may not use (8 atoms): 11 s on 4 vCPUs (AMD EPYC).", "The learned potential PET-OMat, screening and relaxations of candidate slabs, 3 runs (at most 128 atoms): from 29 s (1 face) to 5.2 min (13 faces) on 16 vCPUs (AMD EPYC), summing to 6.6 min.", "r²SCAN+rVV10 relaxation in a fixed cell, 6 runs (cell with vacuum): from 23 s (24 atoms, 9 k-points, 4 steps) to 2.5 min (64 atoms, 8 k-points, 7 steps) on 16 vCPUs (AMD EPYC), summing to 6.3 min.", "r²SCAN+rVV10 single point, 5 runs: from 8 s (8 atoms, 54 k-points) to 48 s (16 atoms, 105 k-points) on 4 vCPUs (AMD EPYC), summing to 2.3 min.", "r²SCAN+rVV10 single point, 7 runs (cell with vacuum): from 18 s (40 atoms, 3 k-points) to 1.8 min (64 atoms, 15 k-points) on 16 vCPUs (AMD EPYC), summing to 5.8 min.", "r²SCAN+rVV10 single point with band energies, 3 runs (cell with vacuum): from 53 s (40 atoms, 9 k-points, bands at 20 k-points) to 3.0 min (64 atoms, 15 k-points, bands at 18 k-points) on 16 vCPUs (AMD EPYC), summing to 6.7 min.", "r²SCAN+rVV10 single point with band energies, 2 runs (8 atoms, bands at 1 k-point): 6 s (32 k-points) and 7 s (75 k-points) on 4 vCPUs (AMD EPYC).", "HSE06 single point (8 atoms, 75 k-points): 16 s on 16 vCPUs (AMD EPYC).", "HSE06 single point, 2 runs (cell with vacuum): 4.9 min (24 atoms, 4 k-points) and 83 min (40 atoms, 3 k-points) on 16 vCPUs (AMD EPYC).", "HSE06 single point (48 atoms, 6 k-points, cell with vacuum): 3.0 h on 32 vCPUs (AMD EPYC).", "Together these used 126 vCPU-hours.", "These runs were for 3 cuts of its faces together."]}}